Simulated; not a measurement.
{"formula": "CsI3", "space_group": "Pnma", "property": "relaxed structure and formation energy", "method": {"name": "r²SCAN+rVV10", "program": "dft", "known_error": "On compounds with a large volume per atom in our tests, it missed measured formation enthalpies by 0.06 eV per atom and volumes by 1.7% on average. Its competing phases and elements may have used one too. Put on one zero, their energies agreed within 0.13 meV per atom in nine of ten, but about one magnetic run in fifty ended in another state."}, "notes": ["A learned potential took the relaxation's first steps, and DFT finished it. No distortion of lower symmetry was looked for, except any that an order of spins or orbitals brings, so the crystal may be unstable against one.", "The values with spin–orbit coupling rest on a further run, with no atom moved. All the others leave it out.", "The hull is built from a list of measured and predicted phases of these elements, in the same method. Most of those were relaxed by a learned potential and then loosely by DFT, which in a few left the potential's cell as it was.", "A label such as I1 counts that element's sites, in the structure's order.", "The formation energy is relative to bcc Cs and solid I₂.", "Our list of phases has no other structure of this formula, so none was compared.", "The gap of a halide in r²SCAN+rVV10 is typically 25 to 35% too narrow, by our tests.", "With spin–orbit coupling a gap in r²SCAN+rVV10 is usually too narrow, so it needn't be nearer the real one than the gap without."], "structure": {"cell": {"a": 10.94, "b": 6.756, "c": 10.054}, "sites": [["Cs", "4c", 0.1724, 0.25, 0.0316], ["I", "4c", 0.1246, 0.25, 0.5486], ["I", "4c", 0.3368, 0.25, 0.3562], ["I", "4c", 0.4274, 0.25, 0.7613]], "relaxed_in": "r²SCAN+rVV10", "before_relaxation": {"source": "a measured one from the Crystallography Open Database", "space_group": "Pnma", "cell": {"a": 11.09, "b": 6.86, "c": 9.98}, "sites": [["Cs", "4c", 0.1741, 0.25, 0.036], ["I", "4c", 0.1222, 0.25, 0.55], ["I", "4c", 0.3359, 0.25, 0.3598], ["I", "4c", 0.4303, 0.25, 0.7633]]}}, "values": {"formation_energy_eV_per_atom": -0.955, "energy_above_hull_meV_per_atom": 0, "cohesive_energy_eV_per_atom": 2.24, "band_gap_eV": 2.04, "gap_is_direct": false, "least_direct_gap_eV": 2.13, "density_g_per_cm3": 4.59, "volume_Å3_per_atom": 46.44, "magnetic_order": "none", "formation_energy_with_spin_orbit_eV_per_atom": -0.946, "band_gap_with_spin_orbit_eV": 1.88, "least_direct_gap_with_spin_orbit_eV": 1.9, "dimensions_of_bonding": 3, "is_polar": false, "nearest_neighbours_Å": {"I–I": 2.88, "Cs–I": 3.73}, "neighbours": {"Cs": "10 I at 3.73 to 4.24 Å [2 more I at 4.88 to 5.01 Å]", "I1": "2 I at 2.88 and 3.02 Å (178° apart) and 2 Cs at 4.05 Å", "I2": "1 I at 3.02 Å and 4 Cs (1 at 3.73, 2 at 3.81 and 1 at 3.84 Å)", "I3": "1 I at 2.88 Å and 4 Cs (1 at 3.89, 1 at 3.98 and 2 at 4.24 Å)"}, "lowest_mixture_of_other_formulas": [{"formula": "CsI4", "space_group": "P2_1/c", "share_of_atoms": 0.833, "formation_energy_eV_per_atom": -0.77, "structure_is_from": "the Materials Project"}, {"formula": "CsI", "space_group": "Pm-3m", "share_of_atoms": 0.167, "formation_energy_eV_per_atom": -1.802, "structure_is_from": "the Materials Project"}], "energy_above_that_mixture_meV_per_atom": -13}, "measured": ["Measured at an unlisted temperature: a = 11.090 Å, b = 6.860 Å and c = 9.980 Å (Tasman and Boswijk, Acta Crystallographica 8, 59, 1955; COD 2310823). The relaxed volume is 2.1% smaller. In the measured cell, the relaxed fractional coordinates put every atom within 0.05 Å of its measured place.", "The measured highest infrared-active phonon that isn't an LO mode is 149 cm⁻¹, by far-infrared spectroscopy (quoted by Fujisawa et al., Molecules, 2023).", "Measured: band gap 1.79 eV (single crystal).", "Measured: density 4.47 g/cm³.", "Measured: density 4.47 g/cm³ (orthorhombic, 298 K).", "Measured: formation enthalpy -361.9 kJ/mol (298.15 K, National Bureau of Standards evaluation of measurements).", "Measured: formation enthalpy -361.9 kJ/mol, or -0.9377 eV/atom (298.15 K, National Bureau of Standards evaluation of measurements).", "Measured: volume 47.45 Å³/atom (diffraction)."], "notes_on_the_results": {"notes": ["No moments survive from a start with parallel spins.", "The band gap is indirect, from a point near k = (0, 0.33, 0) to the zone-boundary point k = (0, 0, 0.5). The least direct gap lies at a point near k = (0.32, 0, 0.09). Here k is in the reciprocal axes of the conventional cell."]}, "run_times": {"relaxation_and_ground_state": ["r²SCAN+rVV10 single point, 2 runs (16 atoms, 12 k-points): 11 s and 24 s (spin-polarised) on 4 vCPUs (AMD EPYC 9R45).", "r²SCAN+rVV10 relaxation, 2 runs (16 atoms): 28 s (54 k-points, 2 steps) and 48 s (12 k-points, 8 steps) on 4 vCPUs (Intel Xeon 6975P-C).", "r²SCAN+rVV10 single point with band energies, 4 runs (16 atoms, 16 k-points): from 32 s (bands at 49 k-points) to 63 s (bands at 27 k-points) on 4 vCPUs, summing to 3.0 min.", "r²SCAN+rVV10+SOC single point with band energies (16 atoms, 12 k-points, bands at 15 k-points): 81 s on 4 vCPUs (Intel Xeon 6975P-C).", "r²SCAN+rVV10+SOC single point with band energies (16 atoms, 12 k-points, with a search for the band edges over many further k-points): 25 s on 16 vCPUs (Intel Xeon 6975P-C).", "Together these used 31 vCPU-minutes."]}}